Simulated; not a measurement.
{"series": "Guests making the same hops into vacancies of amorphous Ti₃₅Al₁₅N₅₀, in which only the guest changes", "guest": "Pt", "host": "amorphous Ti₃₅Al₁₅N₅₀", "what": "One Pt atom on a site of Ti, hopping into a vacancy of that site's element beside it. A real glass needn't diffuse by vacancies, which can close up, above all when it's warm.", "method": "Plane-wave PAW DFT in our DFT code, in neutral cells at the host's own lattice, with a Gaussian smearing of 0.1 eV and no vibrational terms. r²SCAN relaxed the atoms to about 0.025 eV/Å, and ran climbing-image elastic bands to 0.06, at the one k-point (¼, ¼, ¼) and without the program's default test that a top has only one unstable direction. Its energies are single points with a search for lower electronic states, on a shifted 2×2×2 mesh, with a smooth cutoff centred on 570 eV, and are extrapolated to no smearing. PBEsol and RPBE have the same structures, scaled to the host's volume in that functional, with no relaxation or search of their own, so a very low barrier can come out negative. They start from r²SCAN's state, or for a foreign guest from V to Ni afresh, with a moment on it.", "search": "The learned potential PET-MAD-S 1.6 tried 24 random vacancies, each with up to three of its nearest like atoms. 23 stayed open at both ends of a hop with a barrier, and each took its easiest such hop. r²SCAN ran 12 of them for the host's own atom, and these are among those that it confirmed. So they aren't a fair sample of all its sites, and probably favour that atom over a guest. A guest starts from that atom's band. The potential also relaxed three bowed paths for it, and r²SCAN ran the lowest that went another way, if that was about as low. Other neighbours' hops, and the vacancy's way back round the guest, weren't tried.", "definitions": "The substitution energy is that of exchanging a host atom for the guest, with both elements as reservoirs. It and the binding count from any lower state to which the host relaxed once its atom was put back (host_settled_by_eV). A vacancy's formation energy is against its own element too. The binding is positive where the guest makes the vacancy cheaper to form. The barrier is the path's top over its start. The activation over the host's own atom is the guest's barrier, less that atom's on the same hop and less the binding. An element's reference is its crystal, relaxed in each functional: face-centred cubic Pt; hexagonal close-packed Ti. A rate is (kT/h) exp(−barrier/kT), with that prefactor assumed, for a guest that is already at the start. It ignores the hop back, and so is no rate of diffusion. Neighbours lie within 0.45 Å of the sum of the two covalent radii. Charges and volumes are Bader's, and are null where the program warned of unstable basins at or beside the guest, and for Be, whose charges proved erratic. Moments are Hirshfeld's, and in a host that is otherwise no magnet a small one on the cell alone may be an artefact. atoms_near lists those within 3.6 Å of the guest, by their x, y and z from it in Å. band is at the one k-point, and gives each image's distance of the guest from its start in Å, and its energy in eV. Of the other bands, an unfinished one was usually stopped as too high, so its top is no saddle, and one to no well ends under 0.05 eV below its top. band's_warnings are the program's own codes. estimated_change_at_a_relaxed_volume_eV comes from the pressures and the bulk modulus, and isn't included in any value.", "lab_check": "This sort of host hasn't been checked. In metallic glasses, changes between guests in the main method's mean activation over the host's own atom missed those in measured activation energies of diffusion by 105% of their size.", "known_errors": "Sites differ, and one guest's barriers in one host scatter by a median 60% of their mean. A missed path leaves a barrier too high. Twice as many bowed paths from another seed moved 48 barriers by a mean of 0.000 eV (0.0% of their mean size). Going from the one k-point to the mesh moved 1309 barriers of voids and vacancies by a mean of 0.05 eV (5% of their mean size), and a 3×3×3 mesh then moved 16 voids' barriers by a mean of 0.02 eV (1% of their mean size). VASP's r²SCAN, on the same structures, differed from 23 barriers by a mean of 0.005 eV (0.5% of their mean size). The test of a top's order left 13 voids' barriers unchanged, 12 of them in metallic glasses. Three more, in trial cells of nitrides, gave no comparison, as the repeat found a lower start. No larger cell was tried.", "the_host": {"cells": "3 periodic cells with no surface, chosen from four or five for a low energy and no strong Bragg peak, though so small a cell can be partly ordered or demixed. Learned potentials quenched them from the melt (NEP89, under 1 GPa, at about 400 K/ps; PET-MAD-S 1.6 at about 200 K/ps), with springs to keep hot anions from pairing. The learned PET-MAD-S 1.6 annealed each briefly and kept whichever of 430 or more local disturbances, swaps of unlike atoms among them, lowered it, and r²SCAN relaxed it to about zero stress. Such a glass can still settle further, and a deposited film can be more porous, less pure or crystalline.", "atoms_in_a_cell": {"Al": 18, "N": 60, "Ti": 42}, "in_r²SCAN_without_spin": {"density_g_cm3": 4.16, "one_cell's_rough_bulk_modulus_GPa": 170, "states_at_the_Fermi_level_per_eV_and_atom": 0.29, "mean_Bader_charges_e": {"Al": 2.34, "N": -1.94, "Ti": 1.77}}}, "over_the_hops": {"on_Ti_sites": {"substitution_energy_eV": {"count": 4, "mean": {"r²SCAN": 3.11, "PBEsol": 3.31, "RPBE": 2.9}, "r²SCAN's_range": [2.25, 4.44], "r²SCAN's_standard_error": 0.48, "methods'_agreement_beyond_0.05_eV": {"on_each_member's_sign": {"agree": 4, "disagree": 0}, "on_each_pair's_order": {"agree": 6, "disagree": 0}}}, "binding_to_the_vacancy_eV": {"count": 1, "mean": {"r²SCAN": -0.22, "PBEsol": -0.32, "RPBE": -0.19}, "methods'_agreement_beyond_0.05_eV": {"on_each_member's_sign": {"agree": 1, "disagree": 0}}}, "barrier_eV": {"count": 3, "mean": {"r²SCAN": 1.18, "PBEsol": 1.0, "RPBE": 1.05}, "r²SCAN's_range": [0.63, 1.82], "r²SCAN's_standard_error": 0.34, "methods'_agreement_beyond_0.05_eV": {"on_each_member's_sign": {"agree": 3, "disagree": 0}, "on_each_pair's_order": {"agree": 3, "disagree": 0}}}, "activation_over_the_host's_own_atom_eV": {"count": 1, "mean": {"r²SCAN": 0.55, "PBEsol": 0.46, "RPBE": 0.42}, "methods'_agreement_beyond_0.05_eV": {"on_each_member's_sign": {"agree": 1, "disagree": 0}}}}}, "hops": [{"hop": 1, "cell": 1, "between_sites_of": "Ti", "doubts": ["Some of these results are doubtful; see the notes after them."], "barrier_eV": {"r²SCAN": 0.63, "PBEsol": 0.54, "RPBE": 0.6}, "end_over_start_eV": {"r²SCAN": -0.13, "PBEsol": -0.08, "RPBE": -0.06}, "substitution_energy_eV": {"r²SCAN": 2.25, "PBEsol": 2.61, "RPBE": 2.18}, "binding_to_the_vacancy_eV": {"r²SCAN": -0.22, "PBEsol": -0.32, "RPBE": -0.19}, "activation_over_the_host's_own_atom_eV": {"r²SCAN": 0.55, "PBEsol": 0.46, "RPBE": 0.42}, "barrier_of_the_host's_own_atom_eV": {"r²SCAN": 0.31, "PBEsol": 0.4, "RPBE": 0.37}, "vacancy's_formation_energy_with_no_guest_eV": {"r²SCAN": 3.22, "RPBE": 2.9}, "log10_of_the_hop's_rate_per_s": {"100 °C": {"r²SCAN": 4.3, "PBEsol": 5.6, "RPBE": 4.8, "spread": 1.3}, "400 °C": {"r²SCAN": 8.4, "PBEsol": 9.1, "RPBE": 8.7, "spread": 0.7}}, "host_settled_by_eV": {"r²SCAN": 0.12}, "in_r²SCAN": {"with_no_vacancy": {"distance_from_the_site_Å": 0.4, "neighbours": {"Al": {"count": 1, "shortest_Å": 2.82, "mean_Å": 2.82}, "N": {"count": 2, "shortest_Å": 2.03, "mean_Å": 2.06}, "Ti": {"count": 5, "shortest_Å": 2.53, "mean_Å": 2.88}}, "charge_e": -0.26, "volume_Å³": 23.1, "moment_μB": 0.0, "cell's_moment_μB": 0.8}, "at_the_start": {"neighbours": {"N": {"count": 2, "shortest_Å": 1.99, "mean_Å": 2.08}, "Ti": {"count": 6, "shortest_Å": 2.84, "mean_Å": 3.04}}, "charge_e": -0.17, "volume_Å³": 23.7, "moment_μB": 0.0, "atoms_near": "N 0.13 1.50 1.30; N -0.72 -1.73 -1.10; N -0.48 -1.55 2.20; Ti -1.05 -2.56 0.62; Ti 2.01 1.24 1.63; Ti -0.40 0.28 2.94; N 2.73 -0.58 1.05; Al -0.18 -1.08 -2.83; Ti 0.73 2.16 -2.08; N -3.05 0.55 -0.49; Ti 1.50 -1.62 2.27; N 0.85 0.40 -3.09; Ti 3.19 0.57 -0.57; Al -2.38 1.03 -2.25; N -1.16 2.54 -2.00"}, "at_the_top": {"neighbours": {"Al": {"count": 1, "shortest_Å": 2.97, "mean_Å": 2.97}, "N": {"count": 3, "shortest_Å": 2.0, "mean_Å": 2.24}, "Ti": {"count": 5, "shortest_Å": 2.96, "mean_Å": 3.09}}, "charge_e": -0.05, "volume_Å³": 23.8, "moment_μB": 0.0, "atoms_near": "N 0.88 1.11 1.41; N -2.28 0.10 -0.55; N -0.09 -2.10 -1.13; N 0.34 -1.98 2.17; Ti 0.33 -0.13 2.94; Al -1.65 0.65 -2.38; Ti -0.38 -2.89 0.58; N -0.50 2.21 -2.05; Ti 1.40 1.82 -2.08; Ti -0.42 2.44 1.90; Al 0.51 -1.47 -2.82; Ti 2.73 0.79 1.62; N 1.55 0.02 -3.03; N -1.36 1.00 3.05; Al -1.80 -2.28 -2.00; N 3.27 -1.00 0.91"}, "moving_most_across_the_top": "the guest", "at_the_end": {"neighbours": {"N": {"count": 2, "shortest_Å": 2.02, "mean_Å": 2.03}, "Ti": {"count": 3, "shortest_Å": 2.52, "mean_Å": 2.87}}, "charge_e": -0.06, "volume_Å³": 23.9, "moment_μB": 0.0, "cell's_moment_μB": 0.4}, "jump_Å": 1.52, "neighbours_left_behind": 5, "other_atoms_that_moved_over_1_Å": ["N 1.1"], "band": [[0.0, 0.0], [0.2, 0.08], [0.8, 0.6], [1.3, 0.04], [1.6, -0.15], [1.6, -0.1], [1.6, -0.1], [1.5, -0.1], [1.5, -0.04], [1.5, -0.12]], "band's_warnings": ["neb_end_point"], "other_bands'_tops_eV": ["0.60"], "moved_with_spin": false, "rise_in_the_cell's_pressure_from_start_to_top_GPa": -0.12, "estimated_change_at_a_relaxed_volume_eV": {"barrier": -0.01}}, "notes_on_the_results": {"doubts": ["At the end, the guest lies over 1 Å from its place in the hop of the host's own atom."]}}, {"hop": 2, "cell": 1, "between_sites_of": "Ti", "left_the_site": "With no vacancy beside it, the guest slid 1.1 Å off the site.", "no_binding": "The guest's places with and without the vacancy are 1.4 Å apart, so the difference between two sites might count as binding.", "doubts": ["Some of these results are doubtful; see the notes after them."], "barrier_eV": {"r²SCAN": 1.09, "PBEsol": 0.75, "RPBE": 0.98}, "end_over_start_eV": {"r²SCAN": 0.13, "PBEsol": -0.05, "RPBE": 0.03}, "substitution_energy_eV": {"r²SCAN": 2.57, "PBEsol": 2.87, "RPBE": 2.34}, "barrier_of_the_host's_own_atom_eV": {"r²SCAN": 0.92, "PBEsol": 0.98, "RPBE": 0.81}, "log10_of_the_hop's_rate_per_s": {"100 °C": {"r²SCAN": -1.8, "PBEsol": 2.7, "RPBE": -0.3, "spread": 4.5}, "400 °C": {"r²SCAN": 5.0, "PBEsol": 7.5, "RPBE": 5.8, "spread": 2.5}}, "in_r²SCAN": {"with_no_vacancy": {"distance_from_the_site_Å": 1.1, "neighbours": {"Al": {"count": 2, "shortest_Å": 2.33, "mean_Å": 2.54}, "N": {"count": 2, "shortest_Å": 2.09, "mean_Å": 2.16}, "Ti": {"count": 4, "shortest_Å": 2.78, "mean_Å": 2.81}}, "charge_e": -1.25, "volume_Å³": 27.7, "moment_μB": 0.0, "cell's_moment_μB": 1.4}, "at_the_start": {"neighbours": {"Al": {"count": 2, "shortest_Å": 2.31, "mean_Å": 2.65}, "N": {"count": 1, "shortest_Å": 2.42, "mean_Å": 2.42}, "Ti": {"count": 4, "shortest_Å": 2.54, "mean_Å": 2.87}}, "charge_e": -1.28, "volume_Å³": 28.4, "moment_μB": 0.0, "atoms_near": "Al -1.80 -1.24 0.75; N -1.11 1.59 -1.44; Ti 1.28 -2.11 -0.60; Ti -0.91 -0.35 -2.39; N 1.07 0.79 2.47; N 1.13 -0.99 -2.47; Al 2.53 -0.12 1.58; Ti -0.75 1.12 2.74; N 1.32 2.69 -0.96; N -1.52 2.37 1.47; N 2.68 -1.75 0.65; Ti -0.61 3.23 -0.26"}, "at_the_top": {"neighbours": {"Al": {"count": 1, "shortest_Å": 2.94, "mean_Å": 2.94}, "N": {"count": 2, "shortest_Å": 2.15, "mean_Å": 2.22}, "Ti": {"count": 4, "shortest_Å": 2.56, "mean_Å": 2.88}}, "charge_e": -0.55, "volume_Å³": 25.6, "moment_μB": 0.0, "cell's_moment_μB": 0.5, "atoms_near": "N 0.28 -1.32 -1.67; N 0.46 2.24 -0.11; Ti -1.82 -0.65 -1.68; N -2.06 1.36 -0.82; Ti 0.71 -2.60 0.06; Al 1.72 -0.41 2.35; Ti -0.67 2.18 -1.99; Al -2.36 -1.42 1.38; N 1.91 -2.08 1.52; Ti -1.47 2.86 0.50; Al 1.57 2.48 1.43; N 0.32 0.50 3.30; Ti 0.58 -0.24 -3.39; N 2.86 1.06 1.82"}, "moving_most_across_the_top": "the guest", "at_the_end": {"neighbours": {"N": {"count": 2, "shortest_Å": 1.99, "mean_Å": 2.03}, "Ti": {"count": 5, "shortest_Å": 2.62, "mean_Å": 2.86}}, "charge_e": -0.25, "volume_Å³": 23.5, "moment_μB": 0.0}, "jump_Å": 2.23, "neighbours_left_behind": 5, "other_atoms_that_moved_over_1_Å": [], "band": [[0.0, 0.0], [0.2, 0.08], [0.4, 0.38], [0.8, 0.87], [1.1, 1.16], [1.4, 0.93], [1.9, 0.43], [2.1, 0.25], [2.2, 0.22], [2.2, 0.17]], "moved_with_spin": false, "rise_in_the_cell's_pressure_from_start_to_top_GPa": -0.3, "estimated_change_at_a_relaxed_volume_eV": {"barrier": -0.02}}, "notes_on_the_results": {"doubts": ["At the start, a host atom lies over 1 Å from its place in the hop of the host's own atom.", "At the end, a host atom lies over 1 Å from its place in the hop of the host's own atom."]}}, {"hop": 3, "cell": 2, "between_sites_of": "Ti", "left_the_site": "With no vacancy beside it, the guest slid 1.2 Å off the site.", "no_binding": "The guest's places with and without the vacancy are 1.3 Å apart, so the difference between two sites might count as binding.", "doubts": ["At the start, the guest lies over 1 Å from its place in the hop of the host's own atom."], "barrier_eV": {"r²SCAN": 1.82, "PBEsol": 1.7, "RPBE": 1.58}, "end_over_start_eV": {"r²SCAN": 1.66, "PBEsol": 1.57, "RPBE": 1.35}, "substitution_energy_eV": {"r²SCAN": 3.2, "PBEsol": 3.37, "RPBE": 2.98}, "barrier_of_the_host's_own_atom_eV": {"r²SCAN": 0.62, "PBEsol": 0.72, "RPBE": 0.52}, "vacancy's_formation_energy_with_no_guest_eV": {"r²SCAN": 2.83, "PBEsol": 3.07, "RPBE": 2.36}, "log10_of_the_hop's_rate_per_s": {"100 °C": {"r²SCAN": -11.6, "PBEsol": -10.0, "RPBE": -8.4, "spread": 3.2}, "400 °C": {"r²SCAN": -0.5, "PBEsol": 0.4, "RPBE": 1.3, "spread": 1.8}}, "in_r²SCAN": {"with_no_vacancy": {"distance_from_the_site_Å": 1.2, "neighbours": {"Al": {"count": 1, "shortest_Å": 2.59, "mean_Å": 2.59}, "N": {"count": 2, "shortest_Å": 1.98, "mean_Å": 2.06}, "Ti": {"count": 7, "shortest_Å": 2.5, "mean_Å": 2.92}}, "charge_e": -0.35, "volume_Å³": 20.9, "moment_μB": 0.0}, "at_the_start": {"neighbours": {"Al": {"count": 1, "shortest_Å": 2.43, "mean_Å": 2.43}, "N": {"count": 3, "shortest_Å": 2.06, "mean_Å": 2.16}, "Ti": {"count": 5, "shortest_Å": 2.72, "mean_Å": 2.95}}, "charge_e": -0.36, "volume_Å³": 22.7, "moment_μB": 0.0, "atoms_near": "N 1.76 1.05 -0.16; N -1.59 -1.25 0.53; N -1.20 1.98 -0.31; Al 0.96 1.20 1.88; Ti 2.64 -0.65 -0.11; Ti -2.02 0.43 1.86; Ti -0.28 -2.95 0.09; Ti -2.26 -1.39 -1.33; N -1.58 0.00 -2.56; N -0.65 1.72 2.75; Ti -2.60 1.45 -1.55; N 2.67 -1.05 -1.96; N 1.32 -0.18 3.25; Ti 2.64 1.30 -2.03; N -1.04 -2.84 -1.91; N 2.64 -2.01 1.37; Al 1.33 -1.98 2.69"}, "at_the_top": {"neighbours": {"Al": {"count": 1, "shortest_Å": 2.78, "mean_Å": 2.78}, "N": {"count": 3, "shortest_Å": 2.03, "mean_Å": 2.17}, "Ti": {"count": 6, "shortest_Å": 2.82, "mean_Å": 3.06}}, "charge_e": -0.08, "volume_Å³": 23.1, "moment_μB": 0.0, "atoms_near": "N 1.72 0.82 0.69; N -1.14 1.88 0.36; N -1.49 -0.22 -1.69; N -1.68 -1.74 1.17; Al 0.84 1.02 2.45; Ti 2.61 -0.87 0.62; Ti -2.33 -1.67 -0.58; Ti -2.59 1.22 -0.75; Ti 2.50 1.06 -1.28; N 1.09 1.71 -2.34; N 2.69 -1.29 -1.21; Ti -0.38 -3.19 0.77; Ti -0.72 -1.81 -2.70; Ti -1.01 1.06 -3.22; N -1.11 -3.14 -1.19"}, "moving_most_across_the_top": "the guest", "at_the_end": {"neighbours": {"N": {"count": 3, "shortest_Å": 2.05, "mean_Å": 2.15}, "Ti": {"count": 6, "shortest_Å": 2.73, "mean_Å": 2.93}}, "charge_e": 0.01, "volume_Å³": 21.4, "moment_μB": 0.0, "cell's_moment_μB": 0.6}, "jump_Å": 1.4, "neighbours_left_behind": 4, "other_atoms_that_moved_over_1_Å": ["Ti 1.3"], "band": [[0.0, 0.0], [0.0, 0.24], [0.1, 0.87], [0.1, 0.74], [0.2, 0.8], [0.8, 1.82], [1.2, 1.68], [1.3, 1.7], [1.4, 1.69]], "other_bands'_tops_eV": ["1.82"], "moved_with_spin": false, "rise_in_the_cell's_pressure_from_start_to_top_GPa": 0.64, "estimated_change_at_a_relaxed_volume_eV": {"barrier": 0.03}}}, {"hop": 4, "cell": 3, "between_sites_of": "Ti", "no_barrier": "From both sites the guest relaxed to within 1 Å of one place, so it makes no hop between them.", "no_binding": "The guest's places with and without the vacancy are 2.5 Å apart, so the difference between two sites would count as binding.", "doubts": ["At the start, the guest lies over 1 Å from its place in the hop of the host's own atom."], "substitution_energy_eV": {"r²SCAN": 4.44, "PBEsol": 4.4, "RPBE": 4.1}, "barrier_of_the_host's_own_atom_eV": {"r²SCAN": 0.59, "PBEsol": 0.45, "RPBE": 0.57}, "vacancy's_formation_energy_with_no_guest_eV": {"r²SCAN": 2.75, "PBEsol": 3.31, "RPBE": 2.3}, "in_r²SCAN": {"with_no_vacancy": {"distance_from_the_site_Å": 0.5, "neighbours": {"Al": {"count": 3, "shortest_Å": 2.48, "mean_Å": 2.71}, "N": {"count": 4, "shortest_Å": 2.1, "mean_Å": 2.12}, "Ti": {"count": 3, "shortest_Å": 2.73, "mean_Å": 2.88}}, "charge_e": 0.29, "volume_Å³": 16.7, "moment_μB": 0.0, "cell's_moment_μB": 1.4}, "at_the_start": {"neighbours": {"N": {"count": 2, "shortest_Å": 1.99, "mean_Å": 2.02}, "Ti": {"count": 4, "shortest_Å": 2.5, "mean_Å": 2.86}}, "charge_e": -0.14, "volume_Å³": 23.5, "moment_μB": 0.0, "cell's_moment_μB": 1.8, "atoms_near": "N 1.26 1.40 0.65; N -1.61 -1.25 -0.18; Ti -1.09 -0.57 -2.18; N -0.07 0.43 2.86; N 1.45 -2.34 -1.03; N -1.44 2.57 -0.24; Ti 2.75 1.01 -0.40; Ti -0.39 -2.81 -0.86; Ti 0.47 2.99 -0.11; Al 1.74 -1.03 -2.40; Al 0.91 1.93 2.41; Al -3.32 -0.59 -0.43; N 2.24 -1.71 2.08; N -0.63 -3.38 0.95"}}}], "run_times": ["r²SCAN relaxations and elastic bands in our DFT code, for a hop into a vacancy, 4 runs (119 atoms): 36 to 44 s each on one H200.", "searches for lower electronic states, and single points in r²SCAN, PBEsol and RPBE, in our DFT code, 7 runs (119 to 120 atoms): 1,274 to 6,252 s each on 16 vCPUs (AMD EPYC, Intel Xeon).", "a search for paths on the learned potential PET-MAD-S 1.6, 4 runs (119 atoms): 103 to 645 s each on 4 vCPUs (AMD EPYC, Intel Xeon).", "r²SCAN relaxations and elastic bands in our DFT code, for a hop into a vacancy, 4 runs (119 atoms): 17 to 116 s each on one H100.", "searches for lower electronic states, and single points in r²SCAN, PBEsol and RPBE, in our DFT code, 9 runs (119 to 120 atoms): 39 to 178 s each on one H100.", "r²SCAN relaxations in our DFT code, of a guest on the host's site, 4 runs (120 atoms): 240 to 502 s each on 8 vCPUs (Intel Xeon).", "r²SCAN relaxation of an element's crystal in our DFT code, 2 runs (1 to 2 atoms): 10 to 26 s each on 8 vCPUs (AMD EPYC).", "PBEsol relaxation of an element's crystal in our DFT code, 2 runs (1 to 2 atoms): 7 to 22 s each on 8 vCPUs (AMD EPYC).", "RPBE relaxation of an element's crystal in our DFT code, 2 runs (1 to 2 atoms): 7 to 21 s each on 8 vCPUs (AMD EPYC)."]}